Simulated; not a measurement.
{"title": "Later ligand exchange, on amorphous InGaZnO₄ with 6.9 OH per nm²: first GaEt₃ binds at O–H and loses Et as C₂H₆; and in this step the grafted group loses Et as C₂H₆ to another O–H", "sort": "later ligand exchange", "process": "Steps of this sort occur in a precursor's half-cycle of atomic layer deposition. These molecules and this surface are one of many combinations that were calculated for comparison, and need not be a working process.", "equation": "O–H* + O–GaEt₂* → (O)₂GaEt* + C₂H₆", "notation": "A star marks what is bound to the surface. The atoms before a grafted atom count the surface's hydrogens that its ligands have taken, and it may be bonded to more. Et is ethyl.", "surface": "amorphous InGaZnO₄ with 6.9 OH per nm², carrying the product of O–H* + GaEt₃ → O–GaEt₂* + C₂H₆. Its Ga atom is bonded to two O of the face's own", "molecules": ["GaEt₃, triethylgallium (TEGa)", "C₂H₆, ethane"], "series": [{"series": "on several surfaces: first GaEt₃ binds at X–H and loses Et as C₂H₆; and in this step the grafted group loses Et as C₂H₆ to another X–H", "what_changes": "the surface", "here": "amorphous InGaZnO₄ with 6.9 OH per nm²"}, {"series": "on amorphous InGaZnO₄ with 6.9 OH per nm²: first MEt₃ binds at O–H and loses Et as C₂H₆; and in this step the grafted group loses Et as C₂H₆ to another O–H", "what_changes": "the central atom M", "here": "Ga"}, {"series": "on amorphous InGaZnO₄ with 6.9 OH per nm²: first GaL₃ binds at O–H and loses L as HL; and in this step the grafted group loses L as HL to another O–H", "what_changes": "the ligand L", "here": "Et"}, {"series": "on amorphous InGaZnO₄ with 6.9 OH per nm²: GaEt₃ loses one Et after another, the first as it arrives from the gas", "what_changes": "the number of ligands already lost", "here": 1}], "method": {"slab": "The slab was cut from a glass that the learned potential PET-MAD-S 1.6 quenched from the melt, and that r²SCAN+rVV10 relaxed to zero stress. Its lower part is held, and carries three split water molecules. That potential placed the water, and annealed the slab, and r²SCAN+rVV10 then chose among several forms. This is one patch of 1.2 nm² of one glass, whose sites differ from each other and from other patches'. For this record DFT relaxed all but the 49 held atoms of the slab's 119 (Ga₁₃In₁₂Zn₁₂C₄H₂₃O₅₅), in a periodic cell of 10.83 by 10.76 Å at 88° (1.16 nm²) that is 27.5 Å high.", "dft": "Plane-wave PAW DFT in our DFT code, with a cutoff of 540 eV (around which the plane waves fade out), the Γ point alone, Gaussian smearing of 0.01 eV and a dipole correction. Each gas is one molecule in a box, at the same cutoff. Structures were converged on r²SCAN+rVV10's own forces, to 0.03 eV/Å unless a doubt says otherwise, by our optimiser, in which a learned potential only chooses the next point. Each energy is then a single point with a search for lower electronic states, magnetic ones included. The values in HSE06-D3(BJ), rev-vdW-DF2, RPBE and ωB97M-V are such single points on r²SCAN+rVV10's structures, and not those methods' own minima or saddles. RPBE has no dispersion term, so can put a state that dispersion binds, as it does a large adsorbed molecule, far too high.", "search": "Paths were searched with the potential PET-MAD (PET-MAD-S 1.6, learned from r²SCAN without spin), with D3(BJ) added. From 28 choices of reacting atoms it relaxed 246 poses with the bonds half made, tried to climb from 34 of them to saddles, and drove the bonds from 20 other starts, and found 48 paths, repeats included. The choices were of these sorts: at an OH bonded to one Ga and one In, with that group's own hydrogen; at an OH bonded to one Ga, with that group's own hydrogen; at an OH bonded to two Zn, with that group's own hydrogen; at an OH bonded to one In and one Zn, with that group's own hydrogen; at an OH bonded to one Ga and one In, with the proton of a neighbour, an OH bonded to two Zn; at an OH bonded to one In and one Zn, with the proton of a neighbour, an OH bonded to two Zn; at an OH bonded to two Zn, with the proton of a neighbour, an OH bonded to one In and one Zn; at an O atom bonded to three Ga, with the proton of a neighbour, an OH bonded to one Ga; and 4 more. A second learned potential made 192 further searches for saddles. 9 of the lowest paths were then tried in DFT. The record gives one that runs downhill from the gas if there is one, and otherwise the lowest, preferring those without side reactions. Each saddle has a negative curvature in DFT, and was followed down on both sides. A lower path, or another reaction altogether, may exist.", "zero_point_terms": "They are harmonic, from the vibrations of 17 atoms at and around the reacting bonds, with all the others held. Each is for r²SCAN+rVV10's own states, and needn't suit a method whose value is between others."}, "known_errors": ["This sort of step missed our check against measurements. Against 4 measured apparent activation energies, of silanes with silica's OH and of water with Al–CH₃, with zero-point terms added, r²SCAN+rVV10 was off by 0.27 eV on average (31% of their mean size), and too low in 2. On the same structures the error was 0.26 eV (30%) in HSE06-D3(BJ), 0.28 eV (33%) in rev-vdW-DF2, 0.48 eV (56%) in RPBE. Of 5 differences over 0.3 eV between those cases, r²SCAN+rVV10 had the right sign in 3, and was off by 0.45 eV (55%) on average. One reference was measured in supercritical CO₂, and one is our slope through two measured rates. No barrier of a metal precursor, or on a nitride, was checked. As a rough test of energies, one molecule's ligand exchanges in r²SCAN+rVV10 released this share of a whole cycle's measured heat, which includes the film's condensation: 72% for Al₂O₃.", "In 97 random steps of this kind, searched with one potential, a second search with twice the tries found a path more than 0.1 eV lower, or one with no barrier, in 16, where barriers averaged 0.9 eV. Three slower ones hadn't ended, and neither search can find a mechanism that wasn't among its routes.", "On our structures, mostly of non-metals, VASP's single points repeated 133 of r²SCAN+rVV10's barriers to 0.008 eV on average (1% of their mean size), and 159 reaction energies to 0.012 eV (1%). A finer k-mesh moved such values by under 0.01 eV on average (under 1%), and by 0.17 eV at most.", "Energies are electronic ones, extrapolated to no smearing, with no zero-point, thermal or entropy terms and no spin–orbit coupling. They hold for this slab and coverage, and the slab's size wasn't varied for this case."], "doubts": ["Some of these results are doubtful; see the notes after them."], "reacting_bonds": {"site_and_mechanism": "with the proton of an OH bonded to one Ga and one In, the Ga keeping the bonds that it has", "bonds_to_form": ["H104–C114"], "bonds_to_break": ["O76–H104", "Ga105–C114"]}, "outcome": "One saddle was found on the path.", "values": [{"quantity": "barrier"}, {"quantity": "reverse barrier"}, {"quantity": "reaction energy", "definition": "The energy of the products apart less that of the surface before the step. It's negative where the step releases energy. The surface after was relaxed from this path's end, and may not be in its lowest form.", "eV": {"r²SCAN+rVV10": 0.01, "HSE06-D3(BJ)": 0.01, "rev-vdW-DF2": -0.07, "RPBE": -0.59, "ωB97M-V": 0.15}, "agreement": "The slab's 4 methods with dispersion disagree on the sign, and span 0.22 eV.", "zero_point_term_to_add_eV": {"r²SCAN+rVV10": 0.0}}, {"quantity": "reaction energy before anything leaves", "definition": "The energy of the path's end less that of the surface before the step.", "eV": {"r²SCAN+rVV10": 0.88, "HSE06-D3(BJ)": 0.9, "rev-vdW-DF2": 0.88, "RPBE": 1.11, "ωB97M-V": 0.94}, "agreement": "The slab's 4 methods with dispersion agree on the sign, and span 0.06 eV, or 7% of r²SCAN+rVV10's value. RPBE, without dispersion, has the same sign as r²SCAN+rVV10.", "zero_point_term_to_add_eV": {"r²SCAN+rVV10": 0.03}}, {"quantity": "desorption energy of what leaves", "definition": "The energy of the products apart less that of the path's end. It includes the surface's relaxation afterwards, and no barrier to it was searched for.", "eV": {"r²SCAN+rVV10": -0.87, "HSE06-D3(BJ)": -0.89, "rev-vdW-DF2": -0.95, "RPBE": -1.7, "ωB97M-V": -0.8}, "agreement": "The slab's 4 methods with dispersion agree on the sign, and span 0.15 eV, or 17% of r²SCAN+rVV10's value. RPBE, without dispersion, has the same sign as r²SCAN+rVV10.", "zero_point_term_to_add_eV": {"r²SCAN+rVV10": -0.03}}], "notes": ["A separate search over sites and conformers found no product of this equation alone that lies more than 0.05 eV below this path's."], "states": {"about": "All of these are r²SCAN+rVV10's, unless a key names another method. An atom's number is its place in the cell, and a bonded neighbour is any atom within about 1.3 times the sum of the covalent radii, which at a saddle can be a mere contact. Energies count from the surface before the step, with any arriving gas far away. An imaginary wavenumber is from DFT's curvature along a direction that the optimiser's model gave, so its size is a lower limit. Stiff vibrations are the harmonic ones above 1300 cm⁻¹, of the atoms around the reacting bonds alone. A slab's gap and edges are those of the whole thin slab at its k-points, surface states and underside included, so they aren't the material's own. Where a molecule has no bound empty level, its LUMO is a state of its box. The dipole is the whole cell's, and is positive where its positive end is on top.", "in_order": [{"state": "the surface before the step", "is": "a minimum", "energy_eV": 0.0, "lengths_Å": {"H104–C114": 5.47, "O76–H104": 0.97, "Ga105–C114": 1.97}, "bonded_neighbours_Å": {"O76": "H104 0.97, Ga65 1.87, In63 2.22", "H104": "O76 0.97", "Ga105": "O82 1.93, O69 2.02, C114 1.97, C107 1.98", "C114": "H118 1.09, H119 1.09, C113 1.53, Ga105 1.97"}, "bader_charges_e": {"O76": -1.25, "H104": 0.6, "Ga105": 1.5, "C114": -0.35}, "gap_eV": {"r²SCAN+rVV10": 1.86, "HSE06-D3(BJ)": 2.74}, "band_edges_from_the_vacuum_eV": {"r²SCAN+rVV10": {"highest_filled": -5.9, "lowest_empty": -4.04}, "HSE06-D3(BJ)": {"highest_filled": -6.47, "lowest_empty": -3.72}}, "dipole_e_Å": -0.38}, {"state": "the path's start", "is": "a minimum", "energy_eV": 1.0, "lengths_Å": {"H104–C114": 2.0, "O76–H104": 0.97, "Ga105–C114": 1.99}, "other_bonds_since_the_reactants": "O102–Ga105 formed, and O69–Ga105 parted"}, {"state": "the saddle", "is": "a saddle", "energy_eV": 1.64, "lengths_Å": {"H104–C114": 1.31, "O76–H104": 1.34, "Ga105–C114": 2.19}, "angles_deg": {"O76–H104–C114": 156, "Ga105–C114–H104": 66}, "imaginary_wavenumber_per_cm": 961, "bonded_neighbours_Å": {"O76": "Ga65 1.81, In63 2.07", "H104": "C114 1.31", "Ga105": "O82 1.90, O102 1.93, C107 1.96, C114 2.19", "C114": "H118 1.10, H119 1.10, H104 1.31, C113 1.52, Ga105 2.19"}, "bader_charges_e": {"O76": -1.27, "H104": 0.38, "Ga105": 1.6, "C114": -0.4}, "gap_eV": {"r²SCAN+rVV10": 1.98, "HSE06-D3(BJ)": 3.07}, "dipole_e_Å": -0.41, "other_bonds_since_the_reactants": "O102–Ga105 formed, and O69–Ga105 and Ga84–O102 parted"}, {"state": "the path's end", "is": "a minimum", "energy_eV": 0.88, "lengths_Å": {"H104–C114": 1.09, "O76–H104": 2.52, "Ga105–C114": 3.98}, "bonded_neighbours_Å": {"O76": "Ga65 1.78, In63 2.00", "H104": "C114 1.09", "Ga105": "O102 1.88, O82 1.88, O69 2.09, C107 1.94", "C114": "H104 1.09, H119 1.09, H118 1.10, C113 1.52"}, "bader_charges_e": {"O76": -1.26, "H104": 0.02, "Ga105": 1.66, "C114": 0.0}, "gap_eV": {"r²SCAN+rVV10": 1.97, "HSE06-D3(BJ)": 3.09}, "dipole_e_Å": -0.46, "other_bonds_since_the_reactants": "O102–Ga105 formed, and In63–O72 and Ga84–O102 parted"}, {"state": "the surface after the step", "is": "a minimum", "stiff_vibrations_per_cm": [1449, 3028, 3080], "bonded_neighbours_Å": {"O76": "Ga65 1.83, Ga105 1.89, In63 2.18", "Ga105": "O76 1.89, O82 1.93, O102 1.94, C107 1.94"}, "bader_charges_e": {"O76": -1.32, "Ga105": 1.67}, "gap_eV": {"r²SCAN+rVV10": 1.98, "HSE06-D3(BJ)": 3.12}, "band_edges_from_the_vacuum_eV": {"r²SCAN+rVV10": {"highest_filled": -6.25, "lowest_empty": -4.27}, "HSE06-D3(BJ)": {"highest_filled": -7.09, "lowest_empty": -3.97}}, "dipole_e_Å": -0.53, "other_bonds_since_the_reactants": "O76–Ga105 and O102–Ga105 formed, and O69–Ga105 and Ga84–O102 parted"}, {"state": "the leaving gas", "is": "a molecule of C₂H₆", "lengths_Å": {"H104–C114": 1.09}, "bonded_neighbours_Å": {"H104": "C114 1.09", "C114": "H119 1.09, H118 1.09, H104 1.09, C113 1.52"}, "bader_charges_e": {"H104": -0.02, "C114": 0.06}, "homo_lumo_gap_eV": {"r²SCAN+rVV10": 8.37, "HSE06-D3(BJ)": 8.77}}]}, "structures": {"about": "Positions in Å of the reacting groups and the atoms that hold them, with the vacuum along +z. The slab is periodic in its plane, so two bonded atoms may be printed a cell apart. The minima and saddles are r²SCAN+rVV10's.", "the path's start": "In63 1.54 2.51 16.20; Ga65 4.74 3.15 14.76; O69 -0.43 6.70 16.70; O76 3.69 2.92 16.28; O82 1.12 4.26 17.16; O102 2.06 6.23 15.54; H104 3.83 3.68 16.88; Ga105 2.42 5.67 17.50; C107 1.67 6.81 18.92; C113 4.88 4.64 18.86; C114 4.39 5.44 17.65; H115 4.37 4.96 19.77; H116 4.70 3.57 18.76; H117 5.95 4.78 19.01; H118 4.94 5.17 16.74; H119 4.66 6.49 17.79", "the saddle": "In63 1.79 2.45 16.27; Ga65 4.71 3.16 14.81; O69 -0.36 6.63 16.69; O76 3.74 3.15 16.34; O82 1.11 4.19 17.14; O102 2.23 6.19 15.61; H104 3.87 4.31 17.00; Ga105 2.36 5.60 17.44; C107 1.89 6.69 18.99; C113 4.91 4.60 19.01; C114 4.50 5.24 17.68; H115 4.15 4.74 19.78; H116 5.05 3.52 18.87; H117 5.85 5.02 19.36; H118 5.31 5.16 16.95; H119 4.42 6.33 17.78", "the path's end": "In63 1.93 2.39 16.35; Ga65 4.65 3.17 14.86; O69 -0.08 6.50 16.54; O76 3.75 3.22 16.40; O82 0.93 4.11 17.02; O102 2.43 6.15 15.47; H104 4.76 5.54 16.35; Ga105 1.77 5.78 17.19; C107 2.41 6.45 18.90; C113 5.99 4.66 17.91; C114 5.73 5.69 16.81; H115 5.18 4.66 18.63; H116 6.04 3.65 17.49; H117 6.92 4.87 18.45; H118 6.45 5.62 15.98; H119 5.75 6.71 17.19"}, "notes_on_the_results": {"doubts": ["The path's start lies 1.00 eV above the surface before the step. No path up to it was converged, so a higher saddle may lie there.", "The products apart lie below the path's end, so the surface or the molecule has rearranged, and the desorption energy is no plain binding energy.", "Another proposed path, which might be lower, came to nothing in DFT. The path has a hump, at which no saddle was found."]}, "run_times": ["search for the lowest product with the learned potential PET-MAD and D3(BJ), 2 runs (119 to 127 atoms): 401 to 1,088 s each on 16 vCPUs (AMD EPYC, Intel Xeon).", "first guesses at the step's saddles with the learned potential PET-MAD and D3(BJ), 2 runs (119 to 127 atoms): 565 to 653 s each on 16 vCPUs (AMD EPYC).", "relaxations with a learned potential, and not DFT, 2 runs (111 to 119 atoms): 23 to 57 s each on one shared H100.", "checks of the proposed structures with the learned potential PET-MAD and D3(BJ), 3 runs (119 to 127 atoms): 48 to 335 s each on 8 vCPUs (AMD EPYC).", "r²SCAN+rVV10 relaxation in our DFT code, with the learned potential PET-MAD choosing the steps, 11 runs (105 to 119 atoms): 54 to 198 s each on 16 vCPUs (AMD EPYC, Intel Xeon).", "r²SCAN+rVV10 single point in our DFT code, with a search for lower electronic states, 15 runs (105 to 119 atoms): 70 to 281 s each on 16 vCPUs (AMD EPYC, AMD EPYC 9755, Intel Xeon, Intel Xeon 6975P-C, Intel Xeon Platinum 8488C).", "r²SCAN+rVV10 relaxation of a molecule in our DFT code, with the learned potential PET-MAD choosing the steps, 3 runs (8 to 22 atoms): 34 to 51 s each on 8 vCPUs (AMD EPYC, Intel Xeon).", "r²SCAN+rVV10 single point of a molecule in our DFT code, with a search for lower electronic states, 3 runs (8 to 22 atoms): 25 to 35 s each on 8 vCPUs (AMD EPYC, AMD EPYC 9755).", "search for the step's paths with the learned potential PET-MAD and D3(BJ) (119 atoms): 4,397 s on 16 vCPUs (Intel Xeon).", "searches for saddles and their ends with a learned potential, and not DFT, 3 runs (119 atoms): 38 to 417 s each on one shared H100.", "turning groups about their bonds, with no energies: 2 s on 4 vCPUs (AMD EPYC).", "r²SCAN+rVV10 search for saddles and their ends in our DFT code, with the learned potential PET-MAD choosing the steps (119 atoms): 20,969 s on 16 vCPUs (Intel Xeon).", "rev-vdW-DF2 single point of a molecule in our DFT code, with a search for lower electronic states (8 atoms): 15 s on 8 vCPUs (AMD EPYC).", "RPBE single point of a molecule in our DFT code, with a search for lower electronic states (8 atoms): 11 s on 8 vCPUs (Intel Xeon).", "HSE06-D3(BJ) single point of a molecule in our DFT code, with a search for lower electronic states (8 atoms): 24 s on 8 vCPUs (Intel Xeon).", "ωB97M-V single point of a molecule in our DFT code, with a search for lower electronic states (8 atoms): 67 s on 8 vCPUs (Intel Xeon).", "rev-vdW-DF2 single point in our DFT code, with a search for lower electronic states (119 atoms): 227 s on 16 vCPUs (Intel Xeon).", "RPBE single point in our DFT code, with a search for lower electronic states (119 atoms): 46 s on 16 vCPUs (Intel Xeon).", "HSE06-D3(BJ) single point in our DFT code, with a search for lower electronic states (119 atoms): 284 s on 16 vCPUs (Intel Xeon).", "ωB97M-V single point in our DFT code, with a search for lower electronic states (119 atoms): 1,235 s on 16 vCPUs (AMD EPYC 9755).", "rev-vdW-DF2 single points on 3 structures in our DFT code, with a search for lower electronic states (119 atoms): 212 s on 16 vCPUs (Intel Xeon).", "RPBE single points on 3 structures in our DFT code, with a search for lower electronic states (119 atoms): 100 s on 16 vCPUs (AMD EPYC).", "HSE06-D3(BJ) single points on 3 structures in our DFT code, with a search for lower electronic states (119 atoms): 842 s on 16 vCPUs (Intel Xeon).", "ωB97M-V single points on 3 structures in our DFT code, with a search for lower electronic states (119 atoms): 3,032 s on 16 vCPUs (Intel Xeon).", "r²SCAN+rVV10 force constants by finite differences in our DFT code, 4 runs (111 to 119 atoms): 791 to 1,695 s each on 16 vCPUs (AMD EPYC, Intel Xeon).", "r²SCAN+rVV10 force constants by finite differences in our DFT code (8 atoms): 152 s on 8 vCPUs (AMD EPYC)."]}